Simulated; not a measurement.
{"formula": "Sc4TiIn3", "space_group": "I4/mmm", "property": "orbital make-up of the electronic states", "method": {"name": "r²SCAN, with Löwdin's projections of the states", "program": "our DFT code", "known_error": "In our tests on 61 crystals, our DFT code and VASP agreed within 0.05 eV on a centre and 1 point on a share nine times in ten, but another choice of orbitals often changes a share by 10 to 60% of itself, and typically moves a centre by 0.1 eV, or by 0.3 for an early metal's d and 0.7 for a metal's p."}, "notes": ["Our DFT code projects the states on free atoms' orbitals, made orthogonal by Löwdin's method, and our own script averages over energy, so counts and shares are approximate.", "A shell's centre is the mean energy of the middle 80% of its filled states, over all its element's atoms, and its marks are the means around their 10% and 90% points. Its count includes its share of the bonds, so a formally empty shell has one too.", "Energies are from the Fermi level, and states are counted down to −17 eV. A shell may have gaps between its marks, so its centre is a mean and needn't be a level. Weight in a distant band can pull a mark far out, and the centre too.", "Densities of states are of both spins, and are converged to about 5%, except beside narrow peaks and in dips. Those at the Fermi level are averaged over about 0.1 eV, so beside a steep edge they take in its tail.", "The rest of the states lies in shells that aren't named, such as most elements' outer s, or in no orbital, as between the atoms. Most metals' empty p shells aren't projected on, so their neighbours' counts and shares take in part of that weight.", "The d shell of Sc is wide enough to take in part of the neighbours' states, so its weight in the filled states and at the Fermi level can be too high.", "These states are calculated without spin–orbit coupling, which would split In 5p.", "The remaining notes are on the crystal's structure and ground state.", "r²SCAN can give a metal moments that are too large, or that the real one lacks, and can choose the wrong order."], "caution": "The crystal's structure or ground state is in some doubt; see the notes after the results.", "structure": {"cell": {"a": 4.95, "c": 14.412}, "sites": [["Sc", "8g", 0, 0.5, 0.1247], ["Ti", "2a", 0, 0, 0], ["In", "2b", 0, 0, 0.5], ["In", "4e", 0, 0, 0.2438]], "relaxed_in": "r²SCAN", "starting_structure": "a calculated one from the Alexandria database"}, "values": {"filled_shells": {"Sc 3d": {"electrons_per_atom": 1.9, "centre_eV": -1.46, "lower_mark_eV": -4.4, "upper_mark_eV": -0.3}, "Ti 3d": {"electrons_per_atom": 2.9, "centre_eV": -1.15, "lower_mark_eV": -2.4, "upper_mark_eV": -0.6}, "In 5s": {"electrons_per_atom": 1.2, "centre_eV": -5.99, "lower_mark_eV": -7.6, "upper_mark_eV": -3.3}, "In 5p": {"electrons_per_atom": 2.6, "centre_eV": -2.3, "lower_mark_eV": -5.2, "upper_mark_eV": -0.8}}, "states_at_the_fermi_level_per_eV_per_atom": 0.52, "mean_states_per_eV_per_atom_in_ranges_from_the_fermi_level": {"−1.5 to 0 eV": 0.77, "−0.3 to 0 eV": 0.5, "0 to 0.3 eV": 0.49, "0 to 1.5 eV": 0.98}, "shares_at_the_fermi_level_percent": {"Sc 3d": 72, "In 5p": 12, "Ti 3d": 7, "In 5s": 1, "the rest": 8}, "states_at_the_fermi_level_per_eV_per_atom_of_its_element": {"Sc 3d": 0.74, "Ti 3d": 0.31, "In 5s": 0.009, "In 5p": 0.17}}, "ground_state": {"method": "r²SCAN", "program": "our DFT code", "energy_above_hull_meV_per_atom": 6, "magnetic_order": "antiferromagnetic", "kind_of_order_is_decided_in_this_method": false}, "notes_on_the_results": {"notes": ["Within 1.5 eV of the Fermi level the density of states, per eV and atom and averaged over about 0.1 eV, is highest (1.70) at the upper end of that range. Within 1.5 eV of the Fermi level it is lowest (0.44) at +0.25 eV.", "The remaining notes are on the crystal's structure and ground state.", "The magnetic order is undecided, since the lowest states are too close to rank with confidence."]}, "run_times": {"this_property": ["Our DFT code, r²SCAN single point with density of states (16 atoms, 147 k-points, 845-point k-mesh for the density of states, spin-polarised): 31 s on 16 vCPUs (AMD EPYC)."]}}